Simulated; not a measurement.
{"formula": "CsErP4O12", "space_group": "P2_1/c", "property": "electric field gradients and quadrupole couplings", "method": {"name": "r²SCAN", "program": "our DFT code", "known_error": "In our tests on 74 crystals, 83 quadrupole couplings of various elements lay typically 10% from the measured ones, and within 25% four times in five, though small ones can be far off."}, "notes": ["The gradients are for atoms at rest. Vzz is the tensor's principal value of largest size. A coupling is the size of eQVzz/h, for the isotope's tabulated quadrupole moment Q (Stone, IAEA, INDC(NDS)-0833, 2021). A site's number counts its element's sites in the structure's order.", "Any hyperfine field from the 4f moments of Er is left out.", "The remaining notes are on the crystal's structure and ground state.", "Er is calculated as trivalent, with its 4f electrons held in the core, so their moment and levels are left out. Its PAW file is pslibrary's, regenerated with an added f projector that was set by agreement with VASP.", "The gap in r²SCAN is usually too narrow, but the 4f levels that are left out, above all Pr's and Tb's, can really lie inside a wide gap, and make the real one narrower still."], "caution": "Some of these results are doubtful; see the notes after them.", "values": {"sites": {"Cs": {"Vzz_1e21_V_per_m2": -6.44, "asymmetry": 0.39, "isotope": "133Cs", "quadrupole_coupling_size_MHz": 0.534, "highest_NQR_line_MHz": 0.113}, "Er": {"Vzz_1e21_V_per_m2": null}, "P1": {"Vzz_1e21_V_per_m2": -7.38, "asymmetry": 0.53}, "P2": {"Vzz_1e21_V_per_m2": -7.45, "asymmetry": 0.58}, "P3": {"Vzz_1e21_V_per_m2": -7.92, "asymmetry": 0.43}, "P4": {"Vzz_1e21_V_per_m2": -7.78, "asymmetry": 0.33}, "O1": {"Vzz_1e21_V_per_m2": 13.1, "asymmetry": 0.52, "Vzz_axis": "at 26° to its shortest bond (to P)", "isotope": "17O", "quadrupole_coupling_size_MHz": 8.1, "highest_NQR_line_MHz": 2.32}, "O2": {"Vzz_1e21_V_per_m2": 8.4, "asymmetry": 0.19, "Vzz_axis": "towards a neighbouring P", "isotope": "17O", "quadrupole_coupling_size_MHz": 5.2, "highest_NQR_line_MHz": 1.55}, "O3": {"Vzz_1e21_V_per_m2": 8.98, "asymmetry": 0.01, "Vzz_axis": "towards a neighbouring P", "isotope": "17O", "quadrupole_coupling_size_MHz": 5.56, "highest_NQR_line_MHz": 1.67}, "O4": {"Vzz_1e21_V_per_m2": 13.4, "asymmetry": 0.35, "Vzz_axis": "at 24° to its shortest bond (to P)", "isotope": "17O", "quadrupole_coupling_size_MHz": 8.28, "highest_NQR_line_MHz": 2.43}, "O5": {"Vzz_1e21_V_per_m2": 8.56, "asymmetry": 0.4, "Vzz_axis": "towards a neighbouring P", "isotope": "17O", "quadrupole_coupling_size_MHz": 5.3, "highest_NQR_line_MHz": 1.54}, "O6": {"Vzz_1e21_V_per_m2": 13.9, "asymmetry": 0.4, "Vzz_axis": "at 25° to its shortest bond (to P)", "isotope": "17O", "quadrupole_coupling_size_MHz": 8.58, "highest_NQR_line_MHz": 2.5}, "O7": {"Vzz_1e21_V_per_m2": 13.4, "asymmetry": 0.51, "Vzz_axis": "at 24° to its shortest bond (to P)", "isotope": "17O", "quadrupole_coupling_size_MHz": 8.31, "highest_NQR_line_MHz": 2.38}, "O8": {"Vzz_1e21_V_per_m2": 8.75, "asymmetry": 0.07, "Vzz_axis": "towards a neighbouring P", "isotope": "17O", "quadrupole_coupling_size_MHz": 5.41, "highest_NQR_line_MHz": 1.62}, "O9": {"Vzz_1e21_V_per_m2": 8.58, "asymmetry": 0.15, "Vzz_axis": "towards a neighbouring P", "isotope": "17O", "quadrupole_coupling_size_MHz": 5.31, "highest_NQR_line_MHz": 1.59}, "O10": {"Vzz_1e21_V_per_m2": 8.38, "asymmetry": 0.16, "Vzz_axis": "towards a neighbouring P", "isotope": "17O", "quadrupole_coupling_size_MHz": 5.19, "highest_NQR_line_MHz": 1.55}, "O11": {"Vzz_1e21_V_per_m2": 8.75, "asymmetry": 0.05, "Vzz_axis": "towards a neighbouring P", "isotope": "17O", "quadrupole_coupling_size_MHz": 5.42, "highest_NQR_line_MHz": 1.62}, "O12": {"Vzz_1e21_V_per_m2": 8.9, "asymmetry": 0.13, "Vzz_axis": "towards a neighbouring P", "isotope": "17O", "quadrupole_coupling_size_MHz": 5.51, "highest_NQR_line_MHz": 1.65}}}, "structure": {"cell": {"a": 10.209, "b": 8.83, "c": 12.809, "beta": 123.39}, "sites": [["Cs", "4e", 0.2178, 0.0642, 0.0408], ["Er", "4e", 0.3161, 0.7267, 0.8191], ["P", "4e", 0.0302, 0.0264, 0.2876], ["P", "4e", 0.1995, 0.6117, 0.0277], ["P", "4e", 0.3305, 0.1724, 0.3715], ["P", "4e", 0.391, 0.0905, 0.7437], ["O", "4e", 0.0402, 0.5472, 0.907], ["O", "4e", 0.0799, 0.5852, 0.7281], ["O", "4e", 0.1274, 0.5956, 0.2934], ["O", "4e", 0.1603, 0.1583, 0.3509], ["O", "4e", 0.1633, 0.7137, 0.1012], ["O", "4e", 0.2707, 0.0463, 0.6003], ["O", "4e", 0.2835, 0.2078, 0.7609], ["O", "4e", 0.2964, 0.6728, 0.9834], ["O", "4e", 0.3748, 0.0277, 0.3396], ["O", "4e", 0.4238, 0.5442, 0.3242], ["O", "4e", 0.4346, 0.2445, 0.4955], ["O", "4e", 0.4757, 0.6758, 0.7437]], "relaxed_in": "r²SCAN", "starting_structure": "a calculated one from the Materials Project"}, "ground_state": {"method": "r²SCAN", "program": "our DFT code", "energy_above_hull_meV_per_atom": 0, "magnetic_order_without_4f_moments": "none"}, "notes_on_the_results": {"notes": ["In 10²¹ V/m², Vzz comes out as +11.6 (asymmetry 0.84) at Er. That isn't given as a value, since the 4f electrons are frozen as a round shell, which leaves out their own gradient.", "By Löwdin's projections, O4's p orbital along the axis of Vzz holds 1.48 electrons, and the two across it 1.80 each on average; O6's p orbital along the axis of Vzz holds 1.48 electrons, and the two across it 1.81 each on average; O7's p orbital along the axis of Vzz holds 1.48 electrons, and the two across it 1.80 each on average. These counts move charge from anions to cations, so they compare only between sites with like neighbours, and to about 0.03 electron. In our tests such counts followed large changes of a gradient, but not always those of about 10%.", "Where the asymmetry is near 1, Vzz's sign and axis say little."]}, "run_times": {"this_property": ["Our DFT code, r²SCAN single point with electric field gradients (72 atoms, 48 k-points): 51 s on 16 vCPUs (AMD EPYC).", "Our DFT code, r²SCAN single point (72 atoms, 48 k-points): 74 s on 16 vCPUs (AMD EPYC).", "Together these used 33 vCPU-minutes."]}}